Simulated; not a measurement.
{"formula": "YMg2Si2", "space_group": "P4/mmm", "property": "relaxed structure and formation energy", "method": {"name": "r²SCAN", "program": "dft", "known_error": "On alloys and other crystals with few anions or none in our tests, it missed measured formation enthalpies by 0.05 eV per atom and volumes by 1.5% on average. Its competing phases and elements may have used any of our builds. Put on one zero, their energies agreed within 0.13 meV per atom in nine of ten, but about one magnetic run in fifty ended in another state."}, "notes": ["A learned potential took the relaxation's first steps, and DFT finished it. No distortion of lower symmetry was looked for, except any that an order of spins or orbitals brings, so the crystal may be unstable against one.", "The hull is built from a list of measured and predicted phases of these elements, in the same method. Most of those were relaxed by a learned potential and then loosely by DFT, which in a few left the potential's cell as it was.", "In our tests the cohesive energies of 22 transition metals missed by 0.4 eV per atom on average, and a compound carries its elements' errors in proportion.", "The states at the Fermi level are averaged over about 0.1 eV.", "The formation energy is relative to hcp Y (ferromagnetic in r²SCAN, unlike the real metal; the moments lower that metal by about 40 meV per Y atom), hcp Mg and diamond Si.", "Our list of phases has no other structure of this formula, so none was compared."], "structure": {"cell": {"a": 4.173, "c": 5.784}, "sites": [["Y", "1a", 0, 0, 0], ["Mg", "2e", 0, 0.5, 0.5], ["Si", "2h", 0.5, 0.5, 0.1972]], "relaxed_in": "r²SCAN", "before_relaxation": {"source": "a guess, made by putting other elements into another crystal's structure, and relaxing or resizing it with learned potentials", "space_group": "P4/mmm", "cell": {"a": 4.159, "c": 5.785}, "sites": [["Y", "1a", 0, 0, 0], ["Mg", "2e", 0, 0.5, 0.5], ["Si", "2h", 0.5, 0.5, 0.1983]]}}, "values": {"formation_energy_eV_per_atom": -0.427, "energy_above_hull_meV_per_atom": 64, "cohesive_energy_eV_per_atom": 3.8, "band_gap_eV": 0.0, "states_at_fermi_level_per_eV_per_atom": 0.31, "unenhanced_sommerfeld_coefficient_mJ_per_K2_per_mol_of_atoms": 0.74, "density_g_per_cm3": 3.19, "volume_Å3_per_atom": 20.15, "magnetic_order": "none", "dimensions_of_bonding": 3, "is_polar": false, "nearest_neighbours_Å": {"Si–Si": 2.28, "Mg–Si": 2.72, "Y–Si": 3.16}, "neighbours": {"Y": "8 Si at 3.16 Å and 8 Mg at 3.57 Å", "Mg": "4 Si at 2.72 Å, 4 Mg at 2.95 Å and 4 Y at 3.57 Å", "Si": "1 Si at 2.28 Å, 4 Mg at 2.72 Å and 4 Y at 3.16 Å"}, "lowest_mixture_of_other_formulas": [{"formula": "Mg2Si", "space_group": "Fm-3m", "share_of_atoms": 0.491, "formation_energy_eV_per_atom": -0.204, "structure_is_from": "the Materials Project"}, {"formula": "Y2MgSi2", "space_group": "P4/mbm", "share_of_atoms": 0.364, "formation_energy_eV_per_atom": -0.786, "structure_is_from": "the Materials Project"}, {"formula": "Y3Si5", "space_group": "P-62c", "share_of_atoms": 0.145, "formation_energy_eV_per_atom": -0.725, "structure_is_from": "our own calculations"}], "energy_above_that_mixture_meV_per_atom": 64}, "notes_on_the_results": {"notes": ["The relaxed crystal is itself among the listed phases, one built by analogy with a form of CeMg₂Si₂.", "No lower state came from starting with parallel or opposed spins."]}, "run_times": {"relaxation_and_ground_state": ["The learned potential PET-MAD, first guess at the structure, which DFT may not use (5 atoms): 10 s on 4 vCPUs (AMD EPYC).", "r²SCAN single point, 11 runs: from 3 s (5 atoms, 300 k-points, light settings) to 9 s (5 atoms, 288 k-points, spin-polarised, light settings) on 4 vCPUs, summing to 64 s.", "r²SCAN relaxation, 2 runs (5 atoms): 10 s (392 k-points, 6 steps) and 11 s (864 k-points, 4 steps) on 4 vCPUs (Intel Xeon).", "r²SCAN single point with band energies (5 atoms, 490 k-points, bands at 207 k-points): 9 s on 4 vCPUs (Intel Xeon).", "Together these used 6.9 vCPU-minutes."]}}